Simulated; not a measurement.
{"formula": "Ta5W4Rh", "space_group": "P4/mmm", "property": "orbital make-up of the electronic states", "method": {"name": "r²SCAN, with Löwdin's projections of the states", "program": "our DFT code", "known_error": "In our tests on 61 crystals, our DFT code and VASP agreed within 0.05 eV on a centre and 1 point on a share nine times in ten, but another choice of orbitals often changes a share by 10 to 60% of itself, and typically moves a centre by 0.1 eV, or by 0.3 for an early metal's d and 0.7 for a metal's p."}, "notes": ["Our DFT code projects the states on free atoms' orbitals, made orthogonal by Löwdin's method, and our own script averages over energy, so counts and shares are approximate.", "A shell's centre is the mean energy of the middle 80% of its filled states, over all its element's atoms, and its marks are the means around their 10% and 90% points. Its count includes its share of the bonds, so a formally empty shell has one too.", "Energies are from the Fermi level, and states are counted down to −12 eV, or −17 for Ta 5d and W 5d. A shell may have gaps between its marks, so its centre is a mean and needn't be a level. Weight in a distant band can pull a mark far out, and the centre too.", "Densities of states are of both spins, and are converged to about 5%, except beside narrow peaks and in dips. Those at the Fermi level are averaged over about 0.1 eV, so beside a steep edge they take in its tail.", "The rest of the states lies in shells that aren't named, such as most elements' outer s, or in no orbital, as between the atoms. Most metals' empty p shells aren't projected on, so their neighbours' counts and shares take in part of that weight.", "These states are calculated without spin–orbit coupling, which would split Ta 5d and W 5d."], "values": {"filled_shells": {"Ta 5d": {"electrons_per_atom": 3.9, "centre_eV": -2.5, "lower_mark_eV": -4.8, "upper_mark_eV": -0.7}, "W 5d": {"electrons_per_atom": 5.0, "centre_eV": -2.2, "lower_mark_eV": -4.4, "upper_mark_eV": -0.6}, "Rh 4d": {"electrons_per_atom": 8.2, "centre_eV": -3.56, "lower_mark_eV": -5.2, "upper_mark_eV": -1.4}}, "states_at_the_fermi_level_per_eV_per_atom": 0.53, "mean_states_per_eV_per_atom_in_ranges_from_the_fermi_level": {"−1.5 to 0 eV": 1.02, "−0.3 to 0 eV": 0.61, "0 to 0.3 eV": 0.49, "0 to 1.5 eV": 0.55}, "shares_at_the_fermi_level_percent": {"W 5d": 38, "Ta 5d": 34, "Rh 4d": 9, "the rest": 19}, "states_at_the_fermi_level_per_eV_per_atom_of_its_element": {"Ta 5d": 0.36, "W 5d": 0.5, "Rh 4d": 0.46}}, "structure": {"cell": {"a": 3.224, "c": 16.013}, "sites": [["Ta", "1a", 0, 0, 0], ["Ta", "2g", 0, 0, 0.2024], ["Ta", "2g", 0, 0, 0.4004], ["W", "2h", 0.5, 0.5, 0.1006], ["W", "2h", 0.5, 0.5, 0.3037], ["Rh", "1d", 0.5, 0.5, 0.5]], "relaxed_in": "r²SCAN", "starting_structure": "a calculated one from the Alexandria database"}, "ground_state": {"method": "r²SCAN", "program": "our DFT code", "energy_above_hull_meV_per_atom": 28, "magnetic_order": "none"}, "notes_on_the_results": {"notes": ["Within 1.5 eV of the Fermi level the density of states, per eV and atom and averaged over about 0.1 eV, is highest (1.29) at −1.05 eV. It stays above half of that from −2.83 to −0.23 eV, which reaches beyond those 1.5 eV. Within 1.5 eV of the Fermi level it is lowest (0.29) at +1.25 eV."]}, "run_times": {"this_property": ["Our DFT code, r²SCAN single point with density of states (10 atoms, 363 k-points, 1,600-point k-mesh for the density of states): 19 s on 16 vCPUs (AMD EPYC)."]}}